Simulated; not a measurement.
{"material": "amorphous Fe₇₁Ta₂₀C₉", "nominal_atomic_percent": {"C": 9.0, "Fe": 71.0, "Ta": 20.0}, "how_its_cells_were_made": "The learned potential PET-OMat-S 1.0 cooled 4 melts of about 100 atoms (starting temperature 3500 to 3900 K) at 96 to 110 K/ps, with its pressure corrected to DFT's, to 45% of their starting temperature, and then to 300 K in a few ps. VASP, in r²SCAN at one k-point, with collinear spin from a ferromagnetic start, then relaxed each glass's atoms and volume at 0 K. So fast a quench leaves more disorder than a real glass has, and the composition may really crystallise or unmix.", "cell": "Number 3 of 4. One cell's values scatter about the glass's.", "atoms_in_the_cell": {"C": 9, "Fe": 71, "Ta": 20}, "structure": {"method": "A learned potential's quench, relaxed in r²SCAN by VASP.", "cubic_cell_side_angstrom": 10.768, "positions_angstrom": {"C": [[2.72, 1.53, 0.19], [4.48, 5.19, 0.07], [9.21, 6.89, 6.7], [7.37, 5.55, 3.63], [10.31, 10.24, 6.61], [2.18, 3.92, 3.35], [9.48, 2.87, 8.19], [10.61, 9.65, 2.9], [1.35, 6.91, 9.83]], "Fe": [[2.34, 9.05, 7.16], [3.29, 0.48, 4.99], [3.75, 5.42, 3.93], [5.32, 2.34, 6.08], [1.73, 9.7, 4.09], [2.57, 7.49, 2.95], [7.19, 7.01, 2.31], [7.82, 10.7, 9.19], [8.28, 6.13, 0.38], [6.87, 2.17, 10.72], [2.75, 6.8, 8.35], [4.83, 7.25, 2.37], [8.22, 5.24, 5.41], [0.14, 8.48, 5.98], [0.6, 1.91, 8.13], [0.23, 7.12, 7.85], [10.6, 5.94, 5.47], [7.72, 2.67, 5.77], [9.37, 1.8, 4.14], [1.17, 5.63, 3.19], [10.65, 3.74, 3.45], [8.33, 3.84, 3.47], [0.27, 7.85, 3.58], [9.36, 1.54, 9.64], [1.33, 9.27, 1.44], [4.04, 8.93, 9.01], [10.21, 10.4, 4.72], [0.26, 0.67, 2.32], [6.24, 4.32, 10.0], [1.42, 4.74, 7.66], [10.26, 8.02, 10.09], [9.73, 10.45, 0.3], [2.71, 0.79, 2.12], [5.53, 0.46, 4.65], [1.26, 0.35, 6.39], [2.65, 0.41, 8.72], [1.88, 4.33, 5.2], [10.52, 5.69, 9.72], [0.96, 0.88, 10.68], [2.07, 5.0, 10.34], [7.41, 2.48, 8.29], [7.95, 8.51, 10.19], [4.65, 7.53, 7.03], [7.86, 0.06, 5.01], [0.71, 6.81, 1.14], [6.29, 8.97, 8.32], [9.4, 6.01, 2.96], [8.44, 6.65, 8.79], [3.96, 4.73, 8.83], [4.06, 8.87, 4.81], [4.4, 10.47, 7.03], [1.74, 8.84, 9.74], [9.19, 1.05, 7.02], [3.35, 10.3, 0.17], [7.12, 6.93, 6.89], [3.99, 4.89, 6.33], [8.56, 4.02, 9.86], [10.24, 4.71, 1.13], [5.4, 0.34, 9.55], [6.29, 9.1, 5.84], [3.23, 5.08, 1.74], [3.81, 9.46, 2.43], [8.79, 10.65, 2.78], [9.33, 4.86, 7.58], [6.03, 4.1, 4.58], [7.44, 0.07, 0.9], [0.12, 3.37, 9.89], [6.67, 0.49, 7.12], [2.43, 2.75, 9.38], [4.91, 2.44, 8.5], [5.15, 0.6, 1.6]], "Ta": [[5.98, 4.85, 1.9], [8.6, 9.04, 7.23], [6.48, 9.4, 3.17], [10.5, 3.22, 6.1], [9.31, 2.29, 1.31], [3.32, 7.27, 0.29], [6.31, 4.64, 7.36], [5.76, 6.69, 9.62], [4.34, 2.88, 0.43], [8.59, 7.83, 4.67], [10.75, 10.19, 8.67], [5.69, 9.01, 0.41], [5.81, 6.73, 4.67], [2.23, 6.92, 5.6], [1.56, 3.07, 1.41], [6.85, 1.84, 2.96], [1.4, 1.85, 4.18], [9.2, 8.39, 1.71], [2.78, 2.51, 6.73], [4.06, 2.81, 3.49]]}}, "density": {"method": "The volume that VASP's r²SCAN gave after the learned potential's quench.", "known_error": "Against 31 measured amorphous metals it was 3% high on average, and its root-mean-square error in a change was 9%.", "g_per_cm3": 10.2}}